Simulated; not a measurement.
{"property": "core-level binding energies and their shifts (XPS)", "surface": "amorphous InGaZnO₄ with 6.9 OH per nm²", "species": "Sn(NMe2)4 (tetrakis(dimethylamido)tin), adsorbed whole. Its Sn is bonded to 1 O of the surface; 2 of its N are each bonded to 1 Ga of the surface. It accepts 1 hydrogen bond.", "structure_from": "r²SCAN+rVV10 in our DFT code relaxed it, after a search with a learned potential. It's the lowest structure found in which the adsorbate stays whole, but the search also met a lower product of a reaction. In that functional it lies at -2.52 eV from the clean slab and the free adsorbate.", "series": ["Core levels after adsorption of the compounds M(NMe2)4 on amorphous InGaZnO₄ with 6.9 OH per nm², changing the central atom M", "Core levels after adsorption of Sn(NMe2)4 on hydroxylated amorphous oxides, changing the oxide"], "slab": "The slab was cut from a glass that the learned potential PET-MAD-S 1.6 quenched from the melt, and that r²SCAN+rVV10 relaxed to zero stress. Its lower part is held, and carries three split water molecules. That potential placed the water, and annealed the slab, and r²SCAN+rVV10 then chose among several forms. Here its cell has 55 O, 12 Zn, 12 In, 12 Ga, 38 H, Sn, 8 C and 4 N in all, on 1.16 nm², which makes 0.86 of the added species per nm². This is one patch of 1.2 nm² of one glass, whose sites differ from each other and from other patches'. The clean face is metastable, as a rearranged form of a slab of 105 atoms lies about 0.4 eV lower in r²SCAN+rVV10.", "definition": "A binding energy is the energy that takes one electron out of that atom's core shell, with the other electrons relaxed and the nuclei held, as in the main line of an X-ray photoelectron spectrum (XPS). It counts from the clean face's vacuum level, with the substrate's own lines held where they are on the clean face, as spectra are aligned in practice. A measured spectrum counts from the sample's Fermi level, and so lies several eV lower, so it's the distances between the lines here, the substrate's included, that compare with one. A shift is this line less the other, so that a positive one is a higher binding energy. Its initial-state part is the change in the depth of the shell's Kohn–Sham level without a hole, and its final-state part is the rest, which is negative where the hole is better screened. Satellites, multiplets and vibrations are left out.", "method": "Plane-wave PAW DFT in VASP 6.6.1, in r²SCAN, HSE06 and PBEsol, all on that one structure, with a cutoff of 450 eV, real-space projectors, Gaussian smearing of 0.05 eV, the Γ point, and the Coulomb kernel cut off across the vacuum. The PAW files are O, Zn, In_d, Ga_d, H, Sn_d, C and N_GW. Each energy is the difference of two self-consistent total energies, with and without the hole (ΔSCF). The hole is spherical and has no spin, and the rest of the core is frozen. The runs have no spin. The electron leaves the slab. Our own classical correction turns the thin slab, with a hole in every cell, into a thick solid with one hole. It treats the hole as a charge in a layered dielectric (after Komsa and Pasquarello, Phys. Rev. Lett. 110, 095505, 2013), whose permittivity is the slab's own answer to a field in r²SCAN. With a hole the bands' fillings are held, with few or no empty bands, so VASP's warnings of too few bands and of their order are expected. The energy is minimised until a step gains under 3 meV, or for at most 16 steps (twice, if those still gain over 30), in PBEsol from the ground state's orbitals, and then in each other functional from the last one's. That aims at the state which grows out of the ground state, though where the hole pulls an empty level down, electrons can drift into it. Charges are Bader's, from critic2, and count the hole's own. They're only a rough guide to a shift, since a hole makes its atom's basin swell, and the border between two atoms of one element moves easily. So a species' gain of Bader electrons overstates what the hole draws from the slab, most of all where its atom is bonded to the surface. A bond here is a distance within about 0.4 Å of the sum of two covalent radii.", "scale": "The calculation gives only differences, so each functional is made to match one measured line of each element, which no shift depends on: Sn 3d5/2 at 484.9 eV from the Fermi level in white tin (as given by the X-Ray Data Booklet), with HSE06 made to match r²SCAN on SnMe4 gas instead; N 1s at 405.52 eV in NH3 gas (as given by Jana and Herbert, 2023); C 1s at 290.84 eV in CH4 gas (as given by Wang and Chong, 2025); O 1s at 539.9 eV in H2O gas (as given by Ozaki et al., 2016); Ga 2p3/2 at 1116.4 eV from the Fermi level in gallium (as given by the X-Ray Data Booklet), with HSE06 made to match r²SCAN on GaMe3 gas instead; In 3d5/2 at 443.9 eV from the Fermi level in indium (as given by the X-Ray Data Booklet), with HSE06 made to match r²SCAN on InMe3 gas instead; Zn 2p3/2 at 1021.8 eV from the Fermi level in zinc (as given by the X-Ray Data Booklet), with HSE06 made to match r²SCAN on ZnMe2 gas instead. ", "known_errors": "Our lab check was on OH, water and small molecules on oxides, half of them on TiO₂. r²SCAN missed 14 measured shifts between two lines of one element in one sample by 0.30 eV on average, or 11% of their mean size (HSE06 by 0.31 eV and PBEsol by 0.29 eV), and by 1.1 at most, and had the right sign in 14 of the 14 of 0.2 eV or more. It missed 4 distances between lines of unlike elements by 0.34 eV on average, or 0.16% (HSE06 by 0.26 eV and PBEsol by 0.53 eV), and by 0.5 at most. That met our own marks. It had no case like this one, with such a species on this sort of substrate, so these values' errors may be larger. The scale of Sn, Ga, In and Zn is set in a metallic crystal, and carries over to other materials less well. On such scales r²SCAN's binding energies of gases were off from measurements by -0.1 to +0.1 eV for Sn, -1.2 to -0.3 eV for Ti, -1.1 to -0.3 eV for Cr, +0.3 to +0.4 eV for Fe and +0.2 to +0.9 eV for Co (at most 0.3%), and no other element was tested. A distance between such a line and another element's has that error too, and shifts between like compounds should be surer. On the molecules by which we chose the PAW files, r²SCAN's shifts differed on average from those of all-electron PySCF, whose whole core relaxes, by 0.03 eV for Sn (1%; 5 molecules; 0.17 eV in the final-state part alone), 0.04 eV for N (1%; 8 molecules; 0.02 eV in the final-state part alone), 0.05 eV for C (1%; 10 molecules; 0.03 eV in the final-state part alone), 0.03 eV for O (2%; 8 molecules; 0.05 eV in the final-state part alone), 0.04 eV for Ga (2%; 4 molecules; 0.29 eV in the final-state part alone), 0.04 eV for In (2%; 3 molecules; 0.08 eV in the final-state part alone) and 0.14 eV for Zn (6%; 3 molecules; 0.29 eV in the final-state part alone). In tests on a few insulators and semiconductors, a line moved by 0.03 eV on average and 0.16 at most with the holes twice as far apart, at the same coverage (21 holes, in PBEsol); by 0.03 eV on average and 0.10 at most with a thicker slab (9 holes, in PBEsol); by 0.01 eV on average and 0.08 at most with a finer k-mesh (15 holes, in PBEsol); by 0.03 eV on average and 0.13 at most with a cutoff of 600 eV and exact projectors (9 holes, in r²SCAN). Between our thin slabs of one compound, the distance of the substrate's own lines from each other varies by up to about 0.4 eV (0.7 in SrTiO₃). No shift of a surface species from a free molecule was checked against measurements, and such a one also has the error of the face's vacuum level. The lines are for this coverage, and include the field of the species in the other cells. In three PBEsol tests outside metals, a quarter of the coverage moved a line by 0.14 to 0.37 eV, or 14 to 27% of the species' change to the vacuum level. A line also depends on its structure: bonds 0.02 Å shorter moved one molecule's Hf 4f by 0.22 eV.", "substrate": {"about": "Its own lines are of a hole on one atom near the clean slab's middle, which is only 5 Å under its outermost atoms, moved by their initial-state shifts to the mean of that element's atoms there.", "binding_energy_eV": {"In 3d5/2": {"r²SCAN": 448.97, "HSE06": 449.05, "PBEsol": 448.82}, "Ga 2p3/2": {"r²SCAN": 1121.72, "HSE06": 1121.84, "PBEsol": 1121.49}, "Zn 2p3/2": {"r²SCAN": 1025.85, "HSE06": 1025.97, "PBEsol": 1025.75}, "O 1s": {"r²SCAN": 534.55, "HSE06": 534.54, "PBEsol": 534.64}}, "standard_deviation_of_those_atoms'_levels_in_r²SCAN_eV": {"In": 0.35, "Ga": 0.36, "Zn": 0.21, "O": 0.43}, "electronic_permittivity_in_the_slab's_middle_in_r²SCAN": 4.0, "change_of_the_vacuum_level_from_the_clean_face's_in_r²SCAN_eV": -0.84}, "lines": [{"line": "Sn 3d5/2", "atom": "Sn1", "which_is": "Sn in Sn(NMe2)4, bonded to 4 N, and to O of the surface", "atoms_like_it_with_itself": 1, "bond_lengths_ang": {"N": [2.09, 2.09, 2.13, 2.16], "surface O": [2.16]}, "height_over_the_clean_face's_outermost_heavy_atom_ang": 0.8, "binding_energy_eV": {"r²SCAN": 491.83, "HSE06": 492.0, "PBEsol": 491.54}, "shifts": [{"from": "free Sn(NMe2)4's Sn bonded to 4 N", "eV": {"r²SCAN": 0.36, "HSE06": 0.42, "PBEsol": 0.21}, "initial-state_part_in_r²SCAN_eV": 1.33, "final-state_part_in_r²SCAN_eV": -0.97}], "in_r²SCAN": {"bader_charge_without_and_with_the_hole_e": [2.17, 2.36], "species'_gain_of_bader_electrons_with_the_hole": 0.21, "correction_for_the_hole's_images_already_included_eV": 3.08}}, {"line": "N 1s", "atom": "N2", "which_is": "N in Sn(NMe2)4, bonded to 2 C and Sn, and to Ga of the surface", "atoms_like_it_with_itself": 2, "bond_lengths_ang": {"C": [1.48, 1.48], "Sn": [2.13], "surface Ga": [2.29]}, "height_over_the_clean_face's_outermost_heavy_atom_ang": 0.0, "binding_energy_eV": {"r²SCAN": 403.8, "HSE06": 403.94, "PBEsol": 403.86}, "shifts": [{"from": "free Sn(NMe2)4's N bonded to 2 C and Sn", "eV": {"r²SCAN": 0.42, "HSE06": 0.5, "PBEsol": 0.32}, "initial-state_part_in_r²SCAN_eV": 1.69, "final-state_part_in_r²SCAN_eV": -1.27}], "in_r²SCAN": {"bader_charge_without_and_with_the_hole_e": [-1.2, -1.18], "species'_gain_of_bader_electrons_with_the_hole": 0.21, "range_of_the_like_atoms'_initial-state_shifts_from_this_one_eV": [0.0, 0.18], "correction_for_the_hole's_images_already_included_eV": 3.0}}, {"line": "C 1s", "atom": "C3", "which_is": "C in Sn(NMe2)4, bonded to 3 H and N", "atoms_like_it_with_itself": 8, "bond_lengths_ang": {"H": [1.09, 1.09, 1.09], "N": [1.48]}, "height_over_the_clean_face's_outermost_heavy_atom_ang": 0.7, "binding_energy_eV": {"r²SCAN": 290.56, "HSE06": 290.64, "PBEsol": 290.43}, "shifts": [{"from": "free Sn(NMe2)4's C bonded to 3 H and N", "eV": {"r²SCAN": -0.41, "HSE06": -0.35, "PBEsol": -0.52}, "initial-state_part_in_r²SCAN_eV": 0.83, "final-state_part_in_r²SCAN_eV": -1.24}], "in_r²SCAN": {"bader_charge_without_and_with_the_hole_e": [0.32, -0.82], "species'_gain_of_bader_electrons_with_the_hole": 0.14, "range_of_the_like_atoms'_initial-state_shifts_from_this_one_eV": [-0.32, 0.19], "correction_for_the_hole's_images_already_included_eV": 3.02}}, {"line": "N 1s", "atom": "N4", "which_is": "N in Sn(NMe2)4, bonded to 2 C and Sn", "atoms_like_it_with_itself": 1, "bond_lengths_ang": {"C": [1.44, 1.45], "Sn": [2.09]}, "height_over_the_clean_face's_outermost_heavy_atom_ang": 2.8, "binding_energy_eV": {"r²SCAN": 403.05, "HSE06": 403.16, "PBEsol": 403.14}, "shifts": [{"from": "free Sn(NMe2)4's N bonded to 2 C and Sn", "eV": {"r²SCAN": -0.33, "HSE06": -0.29, "PBEsol": -0.4}, "initial-state_part_in_r²SCAN_eV": 0.5, "final-state_part_in_r²SCAN_eV": -0.83}], "in_r²SCAN": {"bader_charge_without_and_with_the_hole_e": [-1.29, -1.2], "species'_gain_of_bader_electrons_with_the_hole": 0.16, "correction_for_the_hole's_images_already_included_eV": 3.3}}, {"line": "N 1s", "atom": "N5", "which_is": "N in Sn(NMe2)4, bonded to 2 C and Sn", "atoms_like_it_with_itself": 1, "bond_lengths_ang": {"C": [1.46, 1.47], "Sn": [2.09]}, "hydrogen_bonds": ["accepted from O, 1.68 Å from the H"], "height_over_the_clean_face's_outermost_heavy_atom_ang": 0.6, "binding_energy_eV": {"r²SCAN": 403.5, "HSE06": 403.62, "PBEsol": 403.57}, "shifts": [{"from": "free Sn(NMe2)4's N bonded to 2 C and Sn", "eV": {"r²SCAN": 0.12, "HSE06": 0.18, "PBEsol": 0.03}, "initial-state_part_in_r²SCAN_eV": 1.22, "final-state_part_in_r²SCAN_eV": -1.1}], "in_r²SCAN": {"bader_charge_without_and_with_the_hole_e": [-1.25, -1.18], "species'_gain_of_bader_electrons_with_the_hole": 0.18, "correction_for_the_hole's_images_already_included_eV": 3.08}}, {"line": "O 1s", "atom": "O6", "which_is": "surface O bonded to H and Ga, and to Sn of the species", "atoms_like_it_with_itself": 1, "bond_lengths_ang": {"H": [0.97], "Ga": [1.98], "species Sn": [2.16]}, "height_over_the_clean_face's_outermost_heavy_atom_ang": -1.1, "binding_energy_eV": {"r²SCAN": 536.49, "HSE06": 536.49, "PBEsol": 536.4}, "shifts": [{"from": "the substrate's own line", "eV": {"r²SCAN": 1.94, "HSE06": 1.95, "PBEsol": 1.75}, "initial-state_part_in_r²SCAN_eV": 0.96, "final-state_part_in_r²SCAN_eV": 0.98}], "in_r²SCAN": {"bader_charge_without_and_with_the_hole_e": [-1.31, null], "correction_for_the_hole's_images_already_included_eV": 2.9}}, {"line": "Ga 2p3/2", "atom": "Ga7", "which_is": "surface Ga bonded to 4 O, and to N of the species", "atoms_like_it_with_itself": 2, "bond_lengths_ang": {"O": [1.84, 1.88, 1.95, 1.98], "species N": [2.05]}, "height_over_the_clean_face's_outermost_heavy_atom_ang": -0.9, "binding_energy_eV": {"r²SCAN": 1122.04, "HSE06": 1122.18, "PBEsol": 1121.81}, "shifts": [{"from": "the substrate's own line", "eV": {"r²SCAN": 0.32, "HSE06": 0.34, "PBEsol": 0.32}, "initial-state_part_in_r²SCAN_eV": 0.09, "final-state_part_in_r²SCAN_eV": 0.23}], "in_r²SCAN": {"bader_charge_without_and_with_the_hole_e": [1.89, 2.26], "range_of_the_like_atoms'_initial-state_shifts_from_this_one_eV": [0.0, 0.19], "correction_for_the_hole's_images_already_included_eV": 2.9}}], "agreement_of_the_functionals": {"shifts_whose_sign_they_agree_on": 6, "shifts_whose_sign_they_disagree_on": 0, "other_shifts_within_0.1_eV_of_zero_in_one_or_more": 1, "their_mean_span": "0.15 eV, or 27% of the shifts' mean size"}, "clean_face's_top_atoms'_binding_energies_in_r²SCAN_eV": ["O bonded to H, Ga and In, 2.7 Å deep: 535.99", "O bonded to H, Ga and In, 0.3 Å deep: 537.20", "Ga bonded to 4 O, 2.0 Å deep: 1121.90", "Ga bonded to 4 O, 2.5 Å deep: 1122.23", "O bonded to H and Ga, 0.0 Å deep: 536.09", "O bonded to H and Ga, 0.4 Å deep: 536.46", "O bonded to H and 2 Zn, 1.8 Å deep: 536.45", "O bonded to H, In and Zn, 0.5 Å deep: 535.83", "Ga bonded to 5 O, 1.8 Å deep: 1122.26"], "structure": {"about": "In Å, with z along the outward normal. The atoms with lines are numbered, and the rest of the species and the slab's nearest atoms follow.", "cell_ang": [[10.829, 0.0, 0.0], [0.318, 10.751, 0.0], [0.0, 0.0, 27.0]], "atoms": ["Sn1 0.00 0.00 0.00", "N2 1.13 -1.60 -0.84", "C3 2.38 -1.79 -0.08", "N4 0.14 -0.52 2.02", "N5 -2.08 0.12 -0.18", "O6 0.07 1.05 -1.88", "Ga7 1.91 1.76 -1.72", "C 0.28 -2.81 -0.72", "H 0.11 -3.09 0.32", "H 0.76 -3.65 -1.23", "H -0.68 -2.64 -1.21", "H 3.10 -1.02 -0.37", "H 2.82 -2.76 -0.34", "H 2.24 -1.75 1.01", "C 0.59 2.96 0.48", "N 1.32 1.69 0.24", "C 2.40 1.57 1.23", "H 0.24 3.01 1.52", "H -0.25 3.07 -0.19", "H 1.26 3.81 0.31", "H 1.99 1.57 2.25", "H 2.94 0.64 1.09", "H 3.10 2.39 1.11", "C 0.20 -1.80 2.68", "C -0.45 0.45 2.92", "H 0.74 -1.71 3.63", "H -0.80 -2.22 2.92", "H 0.73 -2.55 2.09", "H -1.38 0.10 3.38", "H -0.68 1.39 2.41", "H 0.24 0.69 3.75", "C -2.66 1.40 -0.62", "C -2.83 -0.44 0.94", "H -2.09 1.80 -1.45", "H -2.68 2.14 0.19", "H -3.69 1.23 -0.94", "H -2.32 -1.31 1.36", "H -3.82 -0.76 0.59", "H -2.99 0.29 1.75", "H -0.15 0.67 -2.75", "H -2.62 -0.92 -1.37", "O 1.73 3.45 -2.42", "O 2.58 0.33 -2.75", "O 3.81 2.06 -1.39", "H 4.99 -0.13 -0.29", "Ga 1.78 -1.32 -3.03", "H 2.49 -5.29 -0.28", "O 0.93 -4.61 -3.39", "O -0.86 4.98 -1.47", "O 5.25 -0.33 -1.19", "H -1.23 5.86 -1.57", "O -0.05 -1.64 -3.40", "Zn 2.72 -4.36 -2.68", "O 3.22 -2.54 -2.83", "O 3.19 -5.24 -0.95", "H 4.93 -4.22 -0.83", "H 7.71 4.20 -1.80", "O -2.94 -1.58 -2.07", "Zn 3.72 3.83 -2.01", "H 6.08 2.64 -3.11", "Ga 4.46 0.74 -2.62", "O 7.18 4.05 -2.59", "Ga -1.93 -1.47 -3.62"]}, "run_times": ["the ground state of a slab in VASP, in PBEsol and then r²SCAN and then HSE06, with its answer to a field (142 atoms): 1,922 s on 16 vCPUs (AMD EPYC).", "a core hole of a slab in VASP, in PBEsol and then r²SCAN and then HSE06, 7 runs (142 atoms): 1,105 to 1,757 s each on 16 vCPUs (AMD EPYC, Intel Xeon)."]}